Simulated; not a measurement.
{"formula": "NaYSi2O6", "space_group": "P2_1/c", "property": "effective masses", "method": {"name": "r²SCAN without spin–orbit coupling or phonons, as the bare bands' conductivity masses, averaged over each edge's carriers at 300 K", "program": "The DFT code and BoltzTraP2 26.3.1"}, "notes": ["A carrier's mass is the harmonic mean over directions.", "The distance to the next band is the least at one k-point, among the states within 0.1 eV of the edge.", "Coordinates of k are in the reciprocal axes of the conventional cell.", "The remaining notes are on the crystal's structure and ground state.", "The gap in r²SCAN is typically 20 to 30% too narrow, by our tests."], "caution": "Some of these results are doubtful; see the notes after them.", "structure": {"cell": {"a": 5.411, "b": 13.73, "c": 7.6, "beta": 109.7}, "sites": [["Na", "4e", 0.1347, 0.2287, 0.0519], ["Y", "4e", 0.0179, 0.5069, 0.752], ["Si", "4e", 0.4192, 0.637, 0.0673], ["Si", "4e", 0.4297, 0.6406, 0.6431], ["O", "4e", 0.2007, 0.5615, 0.0808], ["O", "4e", 0.2124, 0.5668, 0.5152], ["O", "4e", 0.2659, 0.1355, 0.8327], ["O", "4e", 0.2846, 0.1232, 0.3022], ["O", "4e", 0.3167, 0.7484, 0.0816], ["O", "4e", 0.3867, 0.6222, 0.8452]], "relaxed_in": "r²SCAN", "starting_structure": "a calculated one from the Materials Project"}, "values": {"electron_mass_mₑ": 0.51, "electron_masses_by_direction_mₑ": {"along c": 0.5, "along b": 0.52, "normal to the bc plane": 0.52}, "electron_density_of_states_mass_mₑ": 0.51, "effective_density_of_conduction_states_at_300_K_per_cm3": 9.1e+18, "conduction_bottom_at": "Γ", "distance_to_the_next_conduction_band_eV": 0.64, "hole_mass_mₑ": 6.2, "hole_masses_by_direction_mₑ": {"at 15° from a": 3.9, "at 15° from the normal to the ab plane": 6.6, "along b": 14}, "hole_density_of_states_mass_mₑ": 11, "effective_density_of_valence_states_at_300_K_per_cm3": 9.7e+20, "valence_top_at": "zone-boundary point k = (0, 0.5, 0.5)", "distance_to_the_next_valence_band_eV": 0.0}, "ground_state": {"method": "r²SCAN", "program": "dft", "energy_above_hull_meV_per_atom": 5, "magnetic_order": "none"}, "notes_on_the_results": {"notes": ["The valence band comes within 0.02 eV of its top at Γ too.", "Two bands meet at the valence top."], "on_the_method": {"known_error": "We have no test on bands as narrow as its holes', whose masses depend strongly on the functional, and whose real carriers often hop as small polarons, while in our tests the electrons' masses of 12 semiconductors were 8% off HSE06's."}}, "run_times": {"this_property": ["r²SCAN single point with band energies, 6 runs (40 atoms, 20 k-points): from 24 s (bands at 35 k-points) to 2.7 min (bands at 320 k-points) on 16 vCPUs, summing to 9.5 min.", "r²SCAN single point with band energies (40 atoms, 20 k-points, bands at 1 k-point): 39 s on 4 vCPUs (Intel Xeon).", "BoltzTraP2, band interpolation and Boltzmann transport (40 atoms, 12 bands, 469 irreducible k-points): 19 s on 4 vCPUs (AMD EPYC).", "Together these used 2.6 vCPU-hours."]}}